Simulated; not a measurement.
{"formula": "Sc3InS6", "space_group": "R3", "property": "point defect", "of": {"defect": "In vacancy"}, "method": {"name": "r²SCAN supercell at one k-point, searched from several starting structures in PBEsol, corrected for its size, and set against HSE06's band edges", "program": "VASP 6.6.1, with our DFT code for the band edges and the permittivity, and pydefect 0.10.1 for the correction"}, "notes": ["Charges from +3 to −3 were calculated, in a supercell of 50 atoms whose images lie 9.5 Å apart. There, at one mean-value k-point, away from Γ, VASP relaxed 48 defect structures with PBEsol, and then, with r²SCAN, the best at each charge that the defect held. A relaxation stops, often at its first step in the second functional, once it is predicted to gain under 4 meV more in the first or 8 meV in the second, and that gain is counted. One that runs out of steps may have up to 50 meV left. The size correction (after Kumagai and Oba) uses a static permittivity of 20 to 23 by axis.", "The remaining notes are on the crystal's structure and ground state.", "The gap in r²SCAN is typically 20 to 30% too narrow, by our tests."], "caution": "Some of these results are doubtful; see the notes after them.", "values": {"host_band_gap_eV": 2.4, "stable_charges": [3, 1, -3], "further_charges_may_be_stable": true, "transition_levels": [{"charges": "+3/+1", "above_valence_band_eV": 0.39, "below_conduction_band_eV": 2.02}, {"charges": "+1/-3", "above_valence_band_eV": 0.92, "below_conduction_band_eV": 1.49}], "formation_energy_with_fermi_level_at_valence_band_top_eV": {"+3": 0.97, "+1": 1.74, "0": 3.36, "-1": 3.61, "-3": 5.41}, "formation_energy_with_fermi_level_in_mid_gap_eV": 1.8, "growth_for_these_energies": {"favours_the_defect": "most", "chemical_potentials_from_elements_at_0_K_eV": {"In": -1.92}, "in_equilibrium_with": ["the phases into which the crystal would decompose, in its place", "elemental S", "solid In₂S₃ from the Materials Project"]}, "opposite_growth": {"chemical_potentials_from_elements_at_0_K_eV": {"In": -0.38}, "in_equilibrium_with": ["the phases into which the crystal would decompose, in its place", "solid In₂S₃ from the Materials Project", "solid InS from the Materials Project"], "adds_to_formation_energy_eV": 1.54}}, "structure": {"cell": {"a": 6.495, "c": 17.626}, "sites": [["Sc", "3a", 0, 0, 0], ["Sc", "3a", 0, 0, 0.1958], ["Sc", "3a", 0, 0, 0.5049], ["In", "3a", 0, 0, 0.7017], ["S", "9b", 0.0015, 0.69, 0.5972], ["S", "9b", 0.0107, 0.3102, 0.0975]], "relaxed_in": "r²SCAN", "starting_structure": "a calculated one from the Alexandria database"}, "ground_state": {"method": "r²SCAN", "program": "our DFT code", "energy_above_hull_meV_per_atom": 45, "magnetic_order": "none"}, "notes_on_the_results": {"notes": ["Aligned by the mean electrostatic potential, HSE06's valence-band top lies 0.33 eV below r²SCAN's, and its conduction-band bottom 0.28 eV above r²SCAN's, whose gap is 1.80 eV with the supercell's settings. Unless it is said below, a deep level stays put while those edges move, so its depth changes by that edge's shift.", "The level (+3/+1) is where those two charges cross, but the charge +2 may be stable between them, since its electron might trap itself in so polar a crystal, and no distortion that would trap it was calculated. The charge of +1 may not be stable at all, since the state at a charge of +2 may lie lower. The level (+1/−3) takes more than one electron at once (negative U), and there the charge 0 lies 0.70 eV higher, −1 lies 0.04 eV higher and −2 lies 0.16 eV higher with its hole self-trapped (and its self-interaction taken out).", "At a charge of −3, its 6 nearest S (at first 2.56 to 2.73 Å away) move about 0.1 Å outwards. At a charge of +1, one S atom nearby moves 2.3 Å, into the empty site, and then has 2 S at 2.06 to 2.11 Å. At a charge of +3, one S atom nearby moves 2.1 Å towards the site, and then has 2 S at 2.08 Å, and 5 atoms have between them formed 3 S–S bonds of 2.08 Å.", "At a charge of −1 it or the atoms near it can rearrange, but the best such structure that was found misses being stable by 0.04 eV where it comes nearest: one S atom nearby moves 1.0 Å, and then has 1 S at 2.10 Å, while one other S atom moves 0.7 Å.", "These energies put the crystal 45 meV per atom above its competing phases of other formulas, so it is taken as level with them, which narrows the chemical potentials' range or fixes them.", "The following capture's numbers are only for information, and aren't settled, since one of its two states is never stable. At a charge of −2 the defect can capture an electron from the conduction-band bottom, which frees 1.65 eV. The atoms then move, by 2.4 amu^½ Å in mass-weighted distance, and give 0.51 eV to phonons, so the emission peaks at 1.14 eV. Of that relaxation, 0.14 eV is the correction for the cell's size, mostly for the ions' polarisation beyond it. The motion and its forces are only those within the cell. By the forces that set off that motion, the phonons' mean energy is 31 meV, and so the Huang–Rhys factor is 16. That makes the band 0.30 eV wide at half its height in the cold, and 0.41 eV at 300 K. The two states' parabolas cross 0.63 eV up, which is the classical barrier to capture without light. Any error in HSE06's gap passes into these energies. This capture is at the level (−2/−3), 0.75 eV above the valence-band top and 1.65 eV below the conduction-band bottom. That isn't among the levels above, since the state at a charge of −2 misses being stable by 0.16 eV where it comes nearest. In that state the hole traps itself. 49% of its orbital is on one S, with 17% on another S nearby. The first S's 3 bonds to Sc, of 2.46 to 2.55 Å, lengthen by between 0.06 and 0.10 Å. The S moves 0.18 Å relative to those neighbours.", "At a charge of +3 at least one starting structure didn't settle, or rearranged the whole cell, and is left out. At a charge of −1 or above, the vacancy's holes can bond the anions around it in many ways. So further starting structures brought those anions together, or moved one towards the empty site. The most promising new structures, if any, were also relaxed in r²SCAN, and count where it finds them clearly lower. A still lower one isn't ruled out.", "These further numbers aren't settled. A state at a charge of +2 isn't counted, since this method can't put a further, loosely held hole on the same footing as the trapped first one. If it is counted, then by r²SCAN's own states, at +3, +2, +1, 0, −1, −2 and −3, without the trapped one, the metastable (+3/+2) lies 0.47 eV above the valence-band top.", "With the Fermi level at the valence-band top, Sc on In's site and a distant vacancy of Sc together cost 1.1 eV less, so there this vacancy may turn into such a pair.", "With the Fermi level at the valence-band top, the formation energy is 4.65 eV at a charge of −2. By these runs that charge is never stable.", "With the Fermi level less than 0.60 eV below the conduction-band bottom its energy is below zero, so it would form until it had pushed the Fermi level back.", "The size correction reaches 1.7 eV, so the energy at a charge of −3 is less sure. Only the nearest neighbours are listed, so longer bonds may be left out. HSE06 often makes so wide a gap too narrow, by a few tenths of an eV or, in the widest, by over 2 eV, so levels may lie further from one edge or both than is given, and one just inside the true gap may be missed. The edges' error also passes into the formation energies of charged states, and of those with a shallow or localised carrier."], "on_the_method": {"known_error": "This sort of defect wasn't checked systematically, but donors' levels deeper than 0.1 eV were 0.4 eV from measured ones on average, and anion vacancies' 0.6 eV; formation energies were 0.5 eV off for Schottky and Frenkel pairs, nearly all in halides, and a like calculation of neutral oxygen vacancies was 0.8 eV off."}}, "run_times": {"this_property": ["Our DFT code, r²SCAN single point (10 atoms, 50 k-points): 7 s on 4 vCPUs (Intel Xeon 6975P-C).", "Our DFT code, HSE06 single point with band energies (10 atoms, 50 k-points, bands at 2 k-points): 57 s on 16 vCPUs (AMD EPYC).", "Our DFT code, r²SCAN single point with band energies (10 atoms, 98 k-points, bands at 4 k-points): 12 s on 4 vCPUs (Intel Xeon Platinum 8259CL).", "Our DFT code, r²SCAN DFPT Γ-point phonons, permittivity and Born charges with their ground state (10 atoms, 81 k-points, further k-points of its own for the field's response): 5 s on one H100 GPU.", "pydefect, finite-size charge corrections, 60 runs: 2 to 5 s each on 4 vCPUs (AMD EPYC), summing to 2.7 min.", "Its runs, timed or not, include those on the perfect crystal, and any on an element, but not those behind its hull of competing phases."]}}